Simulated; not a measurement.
{"formula": "Mg2GeO4", "space_group": "Fd-3m", "property": "point defect", "of": {"defect": "Li on Mg's site"}, "method": {"name": "DD-RSH-CAM supercell at one k-point, with the atoms held where r²SCAN left them after a search in PBEsol, and corrected for its size", "program": "VASP 6.6.1, with our DFT code for the band gap and the permittivities, and pydefect 0.10.1 for the correction", "known_error": "Four deep acceptors' levels were 0.4 to 1.2 eV deeper than measured."}, "notes": ["Charges from +1 to −1 were calculated, in a supercell of 84 atoms whose images lie 10.1 Å apart. There, at one mean-value k-point, away from Γ, VASP relaxed seven defect structures with PBEsol, and then, with r²SCAN, the best at each charge that the defect held. A relaxation stops, often at its first step in the second functional, once it is predicted to gain under 4 meV more in the first or 8 meV in the second, and that gain is counted. One that runs out of steps may have up to 50 meV left. The size correction (after Kumagai and Oba) uses a static permittivity of 8.0.", "Only the nearest neighbours are listed, so longer bonds may be left out.", "In our tests on nine oxides of Zn, Cd or main-group metals, DD-RSH-CAM's gap was always wider than the measured one, by 0.7 eV on average. So this gap may be too wide, and levels may lie nearer one edge or both than is given.", "The remaining notes are on the crystal's structure and ground state.", "The measured crystal that matches it was made under high pressure, and may be only metastable at normal pressure.", "The gap in r²SCAN is typically 20 to 30% too narrow, by our tests."], "caution": "Some of these results are doubtful; see the notes after them.", "values": {"host_band_gap_eV": 7.21, "stable_charges": [0, -1], "further_charges_may_be_stable": true, "transition_levels": [{"charges": "0/-1", "above_valence_band_eV": 2.49, "below_conduction_band_eV": 4.72}]}, "structure": {"origin_choice": 2, "cell": {"a": 8.248}, "sites": [["Mg", "16c", 0, 0, 0], ["Ge", "8b", 0.375, 0.375, 0.375], ["O", "32e", 0.2502, 0.2502, 0.2502]], "relaxed_in": "r²SCAN", "starting_structure": "a measured one from the Crystallography Open Database"}, "ground_state": {"method": "r²SCAN", "program": "our DFT code", "energy_above_hull_meV_per_atom": 0, "magnetic_order": "none"}, "notes_on_the_results": {"notes": ["VASP then ran DD-RSH-CAM on three of the defect's structures and on the perfect cell, with the atoms held. Those are the states that were stable in r²SCAN or might become so, and the hybrid hasn't tested any other charge. The valence-band top is the perfect cell's highest level, moved by r²SCAN's step from its k-point to the true top, and the gap of 7.2 eV is DD-RSH-CAM's by our DFT code. DD-RSH-CAM's share of exact exchange falls from 100% at short range to 32% at long range, which is the inverse of the crystal's electronic permittivity, and is half way between at 0.3 Å.", "As the Fermi level rises through the gap, the defect's charge goes from 0 to −1. (0/−1) lies 2.49 eV above the valence-band top and 4.72 eV below the conduction-band bottom. No positive state was found to be stable in the gap (but no starting structure put a second hole into the first one's distortion).", "Counting from the valence-band top, the study from r²SCAN's energies, in HSE06's gap of 5.2 eV, has (0/−1) at 1.64 eV. That puts (0/−1) 3.58 eV below HSE06's conduction-band bottom. That study's energy at a charge of 0 isn't plain r²SCAN's, whose self-interaction tends to spread a carrier. The trapped hole's energy is taken from its orbital, as calculated in the same structure without that carrier.", "At a charge of −1, it has 6 O at 2.07 to 2.10 Å, where Mg had 6 O at 2.06 Å. At a charge of 0, with one unpaired electron and 83% of the atoms' spin on one O, it has 5 O at 1.90 to 2.12 Å, where Mg had 6 O at 2.06 Å.", "At a charge of 0, DD-RSH-CAM leaves a force of 1.0 eV/Å, net of any in the perfect cell, on an atom, so that state might gain up to some tenths of an eV by relaxing. With self-interaction taken out, the study in r²SCAN traps a hole 1.64 eV from the valence-band top, at a charge of 0. Methods can differ by half an eV or more on such a carrier, even on one structure.", "The remaining notes are on the crystal's structure and ground state.", "Learned potentials relaxed some other structures of this formula and put them higher, and DFT didn't calculate them, so one may still be lower."]}, "run_times": {"this_property": ["Our DFT code, r²SCAN DFPT permittivity and Born charges with their ground state (14 atoms, 4×4×4 k-mesh, 4×4×4 k-mesh for the field's response in a reduced basis): 2.4 min on 4 vCPUs (Intel Xeon).", "Our DFT code, RPA@r²SCAN dielectric matrix at one q-point with its ground state (14 atoms, 4 k-points, 1,259 empty bands, 150 eV screening cutoff): 11 s on 16 vCPUs (AMD EPYC).", "Our DFT code, DD-RSH-CAM single point (14 atoms, 4×4×4 k-mesh): 13 s on 16 vCPUs (AMD EPYC).", "Our DFT code, r²SCAN single point (14 atoms, 4×4×4 k-mesh): 2 s on 4 vCPUs (AMD EPYC).", "Our DFT code, HSE06 single point (14 atoms, 4×4×4 k-mesh): 8 s on 16 vCPUs (AMD EPYC).", "Our DFT code, r²SCAN single point with band energies (14 atoms, 5×5×5 k-mesh, bands at 4 k-points): 2 s on 4 vCPUs (AMD EPYC).", "Our DFT code, r²SCAN DFPT Γ-point phonons, permittivity and Born charges with their ground state (14 atoms, 4×4×4 k-mesh, 4×4×4 k-mesh for the field's response in a reduced basis): 1.7 min on 16 vCPUs (Intel Xeon).", "pydefect, finite-size charge corrections, 13 runs: 2 s each on 4 vCPUs, summing to 26 s.", "Its runs, timed or not, include those on the perfect crystal, and the semilocal search for the defect's structures."]}}